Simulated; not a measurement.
{"series": "dissociative adsorption, as the site changes (reaction: Ge₂H₆(g) → Ge₂H₅* + H*; crystal: Si; face: (001)-2×1; cover of the other sites: none; site's atoms: Si and Ge)", "what_changes": "the site", "about": "These values are gathered from the members' own records, and the series may have further members that aren't given here. A pair of members is compared in the methods that have both. The methods disagree on it if two put it in opposite orders, each by more than any stated margin, and it's otherwise too close to tell if one is within that margin. Signs are counted likewise. A percentage is null where the mean size is within the margin. Agreement between methods doesn't show that they're right.", "quantities": [{"quantity": "the barrier from the lowest earlier minimum on the surface to the saddle, in eV", "methods_and_checks": ["Plane-wave PAW DFT on slabs in the DFT code, with no zero-point terms. A learned potential proposed the structures, r²SCAN+rVV10 converged them, and any other method is a single point on those. This sort of step missed our check against measurements. Against 3 measured activation energies of hydrides' and HCl's sticking on Si(001) and Ge(001), with zero-point terms added and the lowest of our mechanisms for each, r²SCAN+rVV10 was off by 0.33 eV on average (98% of their mean size), and too low in each. On the same structures the error was 0.26 eV (77%) in HSE06-D3(BJ), 0.21 eV (62%) in rev-vdW-DF2, 0.19 eV (57%) in RPBE. An apparent activation energy of sticking is only a rough measure of the saddle's energy from the gas. RPBE has no dispersion term, so can put a state that dispersion binds, as it does a large adsorbed molecule, far too high. The methods' agreement is therefore also counted without it."], "members": [{"member": "at neighbouring atoms of two dimers in one row (bare Si and bare Ge)", "note": "Its own record lists a doubt.", "r²SCAN+rVV10": 0.26, "HSE06-D3(BJ)": 0.41, "rev-vdW-DF2": 0.3, "RPBE": 0.27}, {"member": "at the two atoms of one dimer (bare Si and bare Ge)", "note": "Its own record lists a doubt.", "r²SCAN+rVV10": 0.41, "HSE06-D3(BJ)": 0.47, "rev-vdW-DF2": 0.44, "RPBE": 0.33}], "agreement": {"margin": 0.03, "all methods but RPBE": {"on_each_member's_sign": {"agree": 2, "disagree": 0}, "on_each_pair's_order": {"agree": 1, "disagree": 0}}, "all methods": {"on_each_member's_sign": {"agree": 2, "disagree": 0}, "on_each_pair's_order": {"agree": 1, "disagree": 0}}, "HSE06-D3(BJ) against r²SCAN+rVV10": {"on_each_member's_sign": {"agree": 2, "disagree": 0}, "on_each_pair's_order": {"agree": 1, "disagree": 0}, "mean_difference": 0.105, "mean_absolute_difference_as_percent_of_the_mean_size": 31.3, "mean_absolute_difference_in_changes_between_members_as_percent_of_their_mean_size": 60.0}, "rev-vdW-DF2 against r²SCAN+rVV10": {"on_each_member's_sign": {"agree": 2, "disagree": 0}, "on_each_pair's_order": {"agree": 1, "disagree": 0}, "mean_difference": 0.035, "mean_absolute_difference_as_percent_of_the_mean_size": 10.4, "mean_absolute_difference_in_changes_between_members_as_percent_of_their_mean_size": 6.7}, "RPBE against r²SCAN+rVV10": {"on_each_member's_sign": {"agree": 2, "disagree": 0}, "on_each_pair's_order": {"agree": 1, "disagree": 0}, "mean_difference": -0.035, "mean_absolute_difference_as_percent_of_the_mean_size": 13.4, "mean_absolute_difference_in_changes_between_members_as_percent_of_their_mean_size": 60.0}}}, {"quantity": "the largest rise on the whole way from the reactants to the products, any desorption included, in eV", "methods_and_checks": ["Plane-wave PAW DFT on slabs in the DFT code, with no zero-point terms. A learned potential proposed the structures, r²SCAN+rVV10 converged them, and any other method is a single point on those. This sort of step missed our check against measurements. Against 3 measured activation energies of hydrides' and HCl's sticking on Si(001) and Ge(001), with zero-point terms added and the lowest of our mechanisms for each, r²SCAN+rVV10 was off by 0.33 eV on average (98% of their mean size), and too low in each. On the same structures the error was 0.26 eV (77%) in HSE06-D3(BJ), 0.21 eV (62%) in rev-vdW-DF2, 0.19 eV (57%) in RPBE. An apparent activation energy of sticking is only a rough measure of the saddle's energy from the gas. RPBE has no dispersion term, so can put a state that dispersion binds, as it does a large adsorbed molecule, far too high. The methods' agreement is therefore also counted without it."], "members": [{"member": "at neighbouring atoms of two dimers in one row (bare Si and bare Ge)", "note": "Its own record lists a doubt.", "r²SCAN+rVV10": 0.26, "HSE06-D3(BJ)": 0.41, "rev-vdW-DF2": 0.3, "RPBE": 0.35}, {"member": "at the two atoms of one dimer (bare Si and bare Ge)", "note": "Its own record lists a doubt.", "r²SCAN+rVV10": 0.41, "HSE06-D3(BJ)": 0.47, "rev-vdW-DF2": 0.44, "RPBE": 0.36}], "agreement": {"margin": 0.03, "all methods but RPBE": {"on_each_member's_sign": {"agree": 2, "disagree": 0}, "on_each_pair's_order": {"agree": 1, "disagree": 0}}, "all methods": {"on_each_member's_sign": {"agree": 2, "disagree": 0}, "on_each_pair's_order": {"agree": 0, "disagree": 0, "too_close_to_tell": 1}}, "HSE06-D3(BJ) against r²SCAN+rVV10": {"on_each_member's_sign": {"agree": 2, "disagree": 0}, "on_each_pair's_order": {"agree": 1, "disagree": 0}, "mean_difference": 0.105, "mean_absolute_difference_as_percent_of_the_mean_size": 31.3, "mean_absolute_difference_in_changes_between_members_as_percent_of_their_mean_size": 60.0}, "rev-vdW-DF2 against r²SCAN+rVV10": {"on_each_member's_sign": {"agree": 2, "disagree": 0}, "on_each_pair's_order": {"agree": 1, "disagree": 0}, "mean_difference": 0.035, "mean_absolute_difference_as_percent_of_the_mean_size": 10.4, "mean_absolute_difference_in_changes_between_members_as_percent_of_their_mean_size": 6.7}, "RPBE against r²SCAN+rVV10": {"on_each_member's_sign": {"agree": 2, "disagree": 0}, "on_each_pair's_order": {"agree": 0, "disagree": 0, "too_close_to_tell": 1}, "mean_difference": 0.02, "mean_absolute_difference_as_percent_of_the_mean_size": 20.9, "mean_absolute_difference_in_changes_between_members_as_percent_of_their_mean_size": 93.3}}}, {"quantity": "the saddle's energy from the gas, in eV", "methods_and_checks": ["Plane-wave PAW DFT on slabs in the DFT code, with no zero-point terms. A learned potential proposed the structures, r²SCAN+rVV10 converged them, and any other method is a single point on those. This sort of step missed our check against measurements. Against 3 measured activation energies of hydrides' and HCl's sticking on Si(001) and Ge(001), with zero-point terms added and the lowest of our mechanisms for each, r²SCAN+rVV10 was off by 0.33 eV on average (98% of their mean size), and too low in each. On the same structures the error was 0.26 eV (77%) in HSE06-D3(BJ), 0.21 eV (62%) in rev-vdW-DF2, 0.19 eV (57%) in RPBE. An apparent activation energy of sticking is only a rough measure of the saddle's energy from the gas. RPBE has no dispersion term, so can put a state that dispersion binds, as it does a large adsorbed molecule, far too high. The methods' agreement is therefore also counted without it."], "members": [{"member": "at neighbouring atoms of two dimers in one row (bare Si and bare Ge)", "note": "Its own record lists a doubt.", "r²SCAN+rVV10": -0.44, "HSE06-D3(BJ)": -0.48, "rev-vdW-DF2": -0.35, "RPBE": 0.35}, {"member": "at the two atoms of one dimer (bare Si and bare Ge)", "note": "Its own record lists a doubt.", "r²SCAN+rVV10": -0.36, "HSE06-D3(BJ)": -0.5, "rev-vdW-DF2": -0.28, "RPBE": 0.36}], "agreement": {"margin": 0.03, "all methods but RPBE": {"on_each_member's_sign": {"agree": 2, "disagree": 0}, "on_each_pair's_order": {"agree": 0, "disagree": 0, "too_close_to_tell": 1}}, "all methods": {"on_each_member's_sign": {"agree": 0, "disagree": 2}, "on_each_pair's_order": {"agree": 0, "disagree": 0, "too_close_to_tell": 1}}, "HSE06-D3(BJ) against r²SCAN+rVV10": {"on_each_member's_sign": {"agree": 2, "disagree": 0}, "on_each_pair's_order": {"agree": 0, "disagree": 0, "too_close_to_tell": 1}, "mean_difference": -0.09, "mean_absolute_difference_as_percent_of_the_mean_size": 22.5, "mean_absolute_difference_in_changes_between_members_as_percent_of_their_mean_size": 125.0}, "rev-vdW-DF2 against r²SCAN+rVV10": {"on_each_member's_sign": {"agree": 2, "disagree": 0}, "on_each_pair's_order": {"agree": 1, "disagree": 0}, "mean_difference": 0.085, "mean_absolute_difference_as_percent_of_the_mean_size": 21.2, "mean_absolute_difference_in_changes_between_members_as_percent_of_their_mean_size": 12.5}, "RPBE against r²SCAN+rVV10": {"on_each_member's_sign": {"agree": 0, "disagree": 2}, "on_each_pair's_order": {"agree": 0, "disagree": 0, "too_close_to_tell": 1}, "mean_difference": 0.755, "mean_absolute_difference_as_percent_of_the_mean_size": 188.8, "mean_absolute_difference_in_changes_between_members_as_percent_of_their_mean_size": 87.5}}}, {"quantity": "the adsorption energy, in eV", "methods_and_checks": ["Plane-wave PAW DFT on slabs in the DFT code, with no zero-point terms. A learned potential proposed the structures, r²SCAN+rVV10 converged them, and any other method is a single point on those. This sort of step missed our check against measurements. Against 3 measured activation energies of hydrides' and HCl's sticking on Si(001) and Ge(001), with zero-point terms added and the lowest of our mechanisms for each, r²SCAN+rVV10 was off by 0.33 eV on average (98% of their mean size), and too low in each. On the same structures the error was 0.26 eV (77%) in HSE06-D3(BJ), 0.21 eV (62%) in rev-vdW-DF2, 0.19 eV (57%) in RPBE. An apparent activation energy of sticking is only a rough measure of the saddle's energy from the gas. RPBE has no dispersion term, so can put a state that dispersion binds, as it does a large adsorbed molecule, far too high. The methods' agreement is therefore also counted without it."], "members": [{"member": "at neighbouring atoms of two dimers in one row (bare Si and bare Ge)", "note": "Its own record lists a doubt.", "r²SCAN+rVV10": -0.7, "HSE06-D3(BJ)": -0.89, "rev-vdW-DF2": -0.65, "RPBE": 0.08}, {"member": "at the two atoms of one dimer (bare Si and bare Ge)", "note": "Its own record lists a doubt.", "r²SCAN+rVV10": -0.77, "HSE06-D3(BJ)": -0.97, "rev-vdW-DF2": -0.72, "RPBE": 0.03}], "agreement": {"margin": 0.03, "all methods but RPBE": {"on_each_member's_sign": {"agree": 2, "disagree": 0}, "on_each_pair's_order": {"agree": 1, "disagree": 0}}, "all methods": {"on_each_member's_sign": {"agree": 0, "disagree": 1, "too_close_to_tell": 1}, "on_each_pair's_order": {"agree": 1, "disagree": 0}}, "HSE06-D3(BJ) against r²SCAN+rVV10": {"on_each_member's_sign": {"agree": 2, "disagree": 0}, "on_each_pair's_order": {"agree": 1, "disagree": 0}, "mean_difference": -0.195, "mean_absolute_difference_as_percent_of_the_mean_size": 26.5, "mean_absolute_difference_in_changes_between_members_as_percent_of_their_mean_size": 14.3}, "rev-vdW-DF2 against r²SCAN+rVV10": {"on_each_member's_sign": {"agree": 2, "disagree": 0}, "on_each_pair's_order": {"agree": 1, "disagree": 0}, "mean_difference": 0.05, "mean_absolute_difference_as_percent_of_the_mean_size": 6.8, "mean_absolute_difference_in_changes_between_members_as_percent_of_their_mean_size": 0.0}, "RPBE against r²SCAN+rVV10": {"on_each_member's_sign": {"agree": 0, "disagree": 1, "too_close_to_tell": 1}, "on_each_pair's_order": {"agree": 1, "disagree": 0}, "mean_difference": 0.79, "mean_absolute_difference_as_percent_of_the_mean_size": 107.5, "mean_absolute_difference_in_changes_between_members_as_percent_of_their_mean_size": 28.6}}}, {"quantity": "the reaction energy, in eV", "methods_and_checks": ["Plane-wave PAW DFT on slabs in the DFT code, with no zero-point terms. A learned potential proposed the structures, r²SCAN+rVV10 converged them, and any other method is a single point on those. This sort of step missed our check against measurements. Against 3 measured activation energies of hydrides' and HCl's sticking on Si(001) and Ge(001), with zero-point terms added and the lowest of our mechanisms for each, r²SCAN+rVV10 was off by 0.33 eV on average (98% of their mean size), and too low in each. On the same structures the error was 0.26 eV (77%) in HSE06-D3(BJ), 0.21 eV (62%) in rev-vdW-DF2, 0.19 eV (57%) in RPBE. An apparent activation energy of sticking is only a rough measure of the saddle's energy from the gas. RPBE has no dispersion term, so can put a state that dispersion binds, as it does a large adsorbed molecule, far too high. The methods' agreement is therefore also counted without it."], "members": [{"member": "at neighbouring atoms of two dimers in one row (bare Si and bare Ge)", "note": "Its own record lists a doubt. In RPBE another of its products lies lower.", "r²SCAN+rVV10": -2.38, "HSE06-D3(BJ)": -2.48, "rev-vdW-DF2": -1.92, "RPBE": -1.17}, {"member": "at the two atoms of one dimer (bare Si and bare Ge)", "note": "Its own record lists a doubt.", "r²SCAN+rVV10": -2.47, "HSE06-D3(BJ)": -2.62, "rev-vdW-DF2": -2.19, "RPBE": -1.45}], "agreement": {"margin": 0.03, "all methods but RPBE": {"on_each_member's_sign": {"agree": 2, "disagree": 0}, "on_each_pair's_order": {"agree": 1, "disagree": 0}}, "all methods": {"on_each_member's_sign": {"agree": 2, "disagree": 0}, "on_each_pair's_order": {"agree": 1, "disagree": 0}}, "HSE06-D3(BJ) against r²SCAN+rVV10": {"on_each_member's_sign": {"agree": 2, "disagree": 0}, "on_each_pair's_order": {"agree": 1, "disagree": 0}, "mean_difference": -0.125, "mean_absolute_difference_as_percent_of_the_mean_size": 5.2, "mean_absolute_difference_in_changes_between_members_as_percent_of_their_mean_size": 55.6}, "rev-vdW-DF2 against r²SCAN+rVV10": {"on_each_member's_sign": {"agree": 2, "disagree": 0}, "on_each_pair's_order": {"agree": 1, "disagree": 0}, "mean_difference": 0.37, "mean_absolute_difference_as_percent_of_the_mean_size": 15.3, "mean_absolute_difference_in_changes_between_members_as_percent_of_their_mean_size": 200.0}, "RPBE against r²SCAN+rVV10": {"on_each_member's_sign": {"agree": 2, "disagree": 0}, "on_each_pair's_order": {"agree": 1, "disagree": 0}, "mean_difference": 1.12, "mean_absolute_difference_as_percent_of_the_mean_size": 46.0, "mean_absolute_difference_in_changes_between_members_as_percent_of_their_mean_size": 211.1}}}]}